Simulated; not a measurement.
{"formula": "US4I", "space_group": "P-1", "property": "Bader charges", "method": {"name": "r²SCAN+rVV10, with Bader's analysis of the density", "program": "our DFT code", "known_error": "In our tests on over 100 crystals, our DFT code's and VASP's mean charges of an element differed by 0.01 e in the median, and by about 0.3 e at most, in perchlorates, where our DFT code's match a calculation with all the electrons."}, "notes": ["A Bader charge is not an oxidation state: in a salt it's usually smaller, and in an alloy it also counts how the atoms share the space.", "Our own script averages the atoms' charges, and gives any maximum of the density on a bond between two like atoms of a non-metal or metalloid to those atoms.", "Electrons between the atoms, as in an electride, count as an atom's unless the density has a maximum there.", "The values leave out spin–orbit coupling.", "The remaining notes are on the crystal's structure and ground state.", "A partly filled 5f shell has several states in r²SCAN, and a calculation can end in one that is up to 0.1 eV per atom above the lowest, with another gap and another ranking of the magnetic orders. An order of the 5f electrons can distort a crystal far more here than it really does: in our tests it strained a cubic one by 3.5%.", "The ground state's moments on uranium are the spins alone, without the orbital moments that spin–orbit coupling brings. The real moments on uranium, and their order, may be quite different, or they may vanish.", "r²SCAN puts the filled 5f levels of uranium too high and the empty ones too low, which can close a gap, and then makes its magnetic order unreliable.", "r²SCAN+rVV10 can give a metal moments that are too large, or that the real one lacks, and can choose the wrong order."], "caution": "The crystal's structure or ground state is in some doubt; see the notes after the results.", "values": {"mean_charges_e": {"U": 2.04, "S": -0.41, "I": -0.39}, "mean_basin_volumes_Å3": {"U": 18.1, "S": 25.3, "I": 38.5}}, "structure": {"cell": {"a": 3.763, "b": 6.662, "c": 6.909, "alpha": 71.02, "beta": 75.01, "gamma": 89.66}, "sites": [["U", "1a", 0, 0, 0], ["S", "2i", 0.3554, 0.0691, 0.2708], ["S", "2i", 0.3828, 0.7568, 0.2871], ["I", "1c", 0, 0.5, 0]], "relaxed_in": "r²SCAN+rVV10", "starting_structure": "a calculated one from the Alexandria database"}, "ground_state": {"method": "r²SCAN+rVV10", "program": "our DFT code", "energy_above_hull_meV_per_atom": 27, "magnetic_order": "ferromagnetic", "kind_of_order_is_decided_in_this_method": false}, "notes_on_the_results": {"notes": ["The remaining notes are on the crystal's structure and ground state.", "The crystal's relaxation began in space group C2/c with 12 atoms in the primitive cell, and didn't keep that symmetry.", "The magnetic order is undecided, since an order that lay near or below parallel spins in rougher runs has no final run on this structure.", "The ground state's bands, in r²SCAN+rVV10, touch or overlap only slightly, and that functional can close a real gap."]}, "run_times": {"this_property": ["Our DFT code, r²SCAN+rVV10 single point with Bader charges (24 atoms, 168 k-points, spin-polarised): 3.8 min on 16 vCPUs (AMD EPYC)."]}}